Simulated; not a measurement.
{"formula": "K3TlNp2Se6", "space_group": "C2/m", "property": "altermagnetism and spin splitting", "method": {"name": "r²SCAN+rVV10", "program": "dft", "known_error": "Its classing of a given order agreed with a second analysis for all 137 antiferromagnets in our tests, so it is as sure as the calculated order and structure."}, "notes": ["These values belong to the calculated collinear order, which may well not be the real one, and another order would have others.", "The values leave out spin–orbit coupling.", "The remaining notes are on the crystal's structure and ground state.", "A partly filled 5f shell has several states in r²SCAN, and a calculation can end in one that is up to 0.1 eV per atom above the lowest, with another gap and another ranking of the magnetic orders.", "The moments on neptunium are the spins alone, without the orbital moment, which opposes the spin and is usually as large or larger. The real moments on neptunium, and their order, may be quite different, or they may vanish.", "r²SCAN puts the filled 5f levels of neptunium too high and the empty ones too low, so the real gap may be much wider than r²SCAN's.", "The ground state's band edges weren't searched for again with spin–orbit coupling, so its gap with that may be too wide. The ground state's two gaps alone don't show whether spin–orbit coupling has inverted the bands.", "With spin–orbit coupling a gap in r²SCAN+rVV10 is usually too narrow, unless the bands are inverted, so it needn't be nearer the real one than the gap without.", "r²SCAN+rVV10 can choose the wrong magnetic order, or give one to a crystal that really has none."], "structure": {"cell": {"a": 19.23, "b": 4.279, "c": 9.155, "beta": 103.51}, "sites": [["K", "2a", 0, 0, 0], ["K", "4i", 0.3483, 0, 0.659], ["Tl", "2c", 0, 0, 0.5], ["Np", "4i", 0.331, 0, 0.165], ["Se", "4i", 0.175, 0, 0.6323], ["Se", "4i", 0.1766, 0, 0.0581], ["Se", "4i", 0.4742, 0, 0.2359]], "relaxed_in": "r²SCAN+rVV10", "starting_structure": "a calculated one from the Alexandria database"}, "values": {"is_altermagnet": false, "largest_spin_moment_within_a_sphere_μB": 3.02}, "ground_state": {"method": "r²SCAN+rVV10", "program": "dft", "energy_above_hull_meV_per_atom": 31, "magnetic_order": "antiferromagnetic"}, "notes_on_the_results": {"notes": ["In the calculated order, spins are parallel out to 4.28 Å, and opposed in all of the Np–Np pairs at 4.36 Å. The real crystal's pattern can be another.", "It isn't an altermagnet, since a translation takes one spin's atoms to the other's, which makes the two spins' bands the same at every k-point. None of the orders that were searched is one."]}}